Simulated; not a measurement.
{"formula": "CaCrPa2O8", "space_group": "Cmmm", "property": "Bader charges", "method": {"name": "r²SCAN, with Bader's analysis of the density", "program": "our DFT code", "known_error": "In our tests on over 100 crystals, our DFT code's and VASP's mean charges of an element differed by 0.01 e in the median, and by about 0.3 e at most, in perchlorates, where our DFT code's match a calculation with all the electrons."}, "notes": ["Sites are numbered by element in the order of the structure's list, and are given only where an element's atoms differ by 0.05 e or more.", "A Bader charge is not an oxidation state: in a salt it's usually smaller, and in an alloy it also counts how the atoms share the space.", "Our own script averages the atoms' charges, and gives any maximum of the density on a bond between two like atoms of a non-metal or metalloid to those atoms.", "The values leave out spin–orbit coupling.", "The remaining notes are on the crystal's structure and ground state.", "Few compounds of Pa have been made, so a missing competing phase is likelier than usual.", "r²SCAN can choose the wrong magnetic order, or give one to a crystal that really has none."], "caution": "The crystal's structure or ground state is in some doubt; see the notes after the results.", "values": {"mean_charges_e": {"Ca": 1.62, "Cr": 2.12, "Pa": 2.97, "O": -1.21}, "charges_of_unlike_sites_e": {"O1": -1.27, "O2": -1.19, "O3": -1.19}, "mean_basin_volumes_Å3": {"Ca": 11.9, "Cr": 7.2, "Pa": 16.0, "O": 14.1}}, "structure": {"cell": {"a": 6.807, "b": 6.914, "c": 6.959}, "sites": [["Ca", "2a", 0, 0, 0], ["Cr", "2d", 0, 0, 0.5], ["Pa", "4l", 0, 0.5, 0.2568], ["O", "4i", 0, 0.3193, 0], ["O", "4j", 0, 0.2939, 0.5], ["O", "8o", 0.188, 0, 0.2954]], "relaxed_in": "r²SCAN", "starting_structure": "a calculated one from the Alexandria database"}, "ground_state": {"method": "r²SCAN", "program": "our DFT code", "energy_above_hull_meV_per_atom": 212, "magnetic_order": "antiferromagnetic"}, "notes_on_the_results": {"notes": ["The remaining notes are on the crystal's structure and ground state.", "Without a U, the gap in r²SCAN of a compound with moments on an open d shell can be several times too narrow."]}, "run_times": {"this_property": ["Our DFT code, r²SCAN single point with Bader charges (24 atoms, 128 k-points, spin-polarised): 54 s on 16 vCPUs (Intel Xeon)."]}}